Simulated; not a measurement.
{"material": "amorphous Al₇₀Zr₂₄Si₆ oxide", "nominal_atomic_percent": {"Al": 26.42, "O": 62.26, "Si": 2.26, "Zr": 9.06}, "how_its_cells_were_made": "The learned potential PET-MAD-S 1.6 cooled 6 melts of about 98 atoms (starting temperature 3300 to 3900 K) at 72 to 87 K/ps, with its pressure corrected to DFT's, to 45% of their starting temperature, and then to 300 K in a few ps. VASP, in r²SCAN+rVV10 without spin, then relaxed each glass's atoms and volume at 0 K. Springs kept the hot anions from pairing. So fast a quench leaves more disorder than a real glass has, and the composition may really crystallise or unmix.", "cell": "Number 3 of 6. One cell's values scatter about the glass's.", "atoms_in_the_cell": {"Al": 26, "O": 63, "Si": 3, "Zr": 9}, "structure": {"method": "A learned potential's quench, last relaxed in r²SCAN+rVV10 by our DFT code.", "cubic_cell_side_angstrom": 10.565, "positions_angstrom": {"Al": [[9.99, 8.4, 1.32], [1.07, 4.44, 8.29], [4.81, 3.15, 3.36], [0.8, 2.95, 5.47], [6.52, 6.03, 9.13], [5.6, 8.64, 8.81], [1.6, 5.26, 3.27], [5.78, 9.11, 4.46], [9.56, 1.49, 7.28], [7.83, 10.13, 6.58], [3.13, 9.35, 6.25], [3.89, 6.71, 4.99], [2.24, 2.29, 2.5], [1.73, 8.33, 3.6], [0.99, 9.45, 9.4], [4.9, 0.52, 7.21], [6.43, 6.01, 3.36], [5.5, 0.92, 2.39], [0.26, 1.93, 10.01], [0.65, 0.42, 4.56], [10.36, 5.47, 5.68], [3.32, 6.66, 8.02], [4.95, 5.19, 1.08], [9.94, 1.72, 2.14], [6.7, 1.91, 5.39], [0.68, 7.51, 6.97]], "O": [[1.49, 1.96, 4.06], [1.26, 0.6, 9.12], [2.37, 7.98, 7.13], [6.19, 10.39, 5.66], [9.02, 10.51, 7.99], [5.72, 6.87, 1.79], [2.67, 9.01, 2.27], [3.93, 3.57, 8.02], [5.66, 9.79, 2.77], [4.01, 3.72, 0.27], [9.19, 1.59, 0.47], [1.7, 9.55, 4.91], [4.54, 9.4, 7.61], [4.94, 6.96, 8.7], [6.85, 3.75, 5.46], [6.08, 4.91, 10.35], [10.11, 0.37, 3.21], [0.22, 5.37, 2.15], [0.3, 1.25, 6.09], [4.21, 8.48, 5.04], [2.48, 4.05, 2.37], [0.4, 5.79, 7.32], [6.84, 7.76, 4.05], [8.78, 9.24, 5.39], [5.34, 5.82, 4.75], [8.64, 4.82, 0.76], [6.05, 1.89, 3.76], [5.52, 2.08, 6.69], [8.14, 1.36, 6.2], [5.6, 4.49, 2.56], [5.06, 9.14, 10.52], [4.38, 1.25, 8.87], [3.86, 3.45, 4.74], [7.03, 7.65, 9.91], [9.97, 2.58, 8.56], [8.37, 5.7, 8.8], [9.58, 7.2, 0.02], [6.5, 1.47, 1.1], [3.19, 0.56, 6.53], [0.18, 8.03, 2.85], [9.32, 3.22, 2.79], [9.74, 3.7, 6.1], [2.3, 8.43, 9.85], [0.21, 7.22, 5.27], [10.32, 9.57, 0.08], [3.57, 5.85, 6.49], [7.65, 10.11, 10.46], [0.17, 4.91, 9.86], [8.26, 5.74, 3.15], [2.41, 5.55, 9.01], [3.38, 6.14, 0.95], [8.62, 6.08, 5.77], [0.92, 4.58, 4.68], [1.7, 3.06, 9.54], [1.67, 3.36, 6.96], [2.53, 6.69, 3.82], [10.57, 8.49, 8.23], [7.1, 8.98, 7.81], [0.95, 2.04, 1.26], [6.26, 4.7, 7.86], [8.44, 8.55, 2.13], [7.15, 2.03, 9.27], [3.95, 1.81, 2.41]], "Si": [[9.25, 4.74, 2.27], [7.64, 1.2, 10.56], [9.34, 5.65, 10.13]], "Zr": [[2.61, 1.86, 8.04], [8.96, 7.78, 4.19], [8.07, 4.52, 6.82], [4.83, 4.17, 6.25], [2.16, 4.59, 0.29], [8.7, 8.86, 9.16], [3.48, 8.16, 0.77], [5.37, 3.12, 9.33], [6.66, 8.58, 1.28]]}}, "density": {"method": "The volume that VASP's r²SCAN+rVV10 gave after the learned potential's quench.", "known_error": "It was 4% from the measured density (root mean square) in 45 oxide glasses and dense films.", "g_per_cm3": 3.68}, "thermal_conductivity": {"method": "Calculated by the harmonic theory of Allen and Feldman, in r²SCAN+rVV10 without spin, by our plane-wave PAW DFT code. That relaxed the cell's atoms again at its volume, to 0.003 eV/Å, and found its force constants by perturbation theory, at 500 eV and Γ. They were interpolated to 4×4×4 wavevectors, with the long-ranged forces of the Born charges. A mode's diffusivity sums its couplings to the others by the heat flux, and we gave that sum's delta function a Gaussian's standard deviation of 1.4 meV, which is four spacings of the lower half of the modes. The modes have Bose–Einstein statistics, and the structure is frozen at every temperature. Anharmonicity, the long free paths of sound waves, any electrons' heat and a film's interfaces are left out.", "known_error": "It usually reads low, and it failed its check on films. For about 55 bulk oxide glasses at room temperature, it gave a median 0.8 of the measured value, and 0.65 to 1.1 for eight in ten. About a quarter of those were measured as diffusivities, which we multiplied by our own heat capacities. For 19 oxide and nitride films the median was 0.8 too, but that range was 0.5 to 1.6, and it predicted the changes between one laboratory's films no better than assuming none. In–Zn and In–Ga–Zn oxides read 0.45 to 0.75, and no oxide of Hf or Zr could be checked. Other temperatures are nearly unchecked, and the cold values can be much lower still, as Si₃N₄'s was at 100 K.", "at_300_k_w_per_m_k": 1.12, "along_x_y_and_z_at_300_k_w_per_m_k": [1.12, 1.17, 1.09], "by_temperature_w_per_m_k": {"100 K": 0.464, "150 K": 0.703, "200 K": 0.887, "250 K": 1.02, "300 K": 1.12, "400 K": 1.25, "500 K": 1.33, "600 K": 1.38}}, "dielectric_response": {"method": "Perturbation theory in r²SCAN+rVV10 by our DFT code, on a shifted 2×2×2 mesh, with the ions' part from the harmonic modes at Γ. One soft mode can dominate that part in a cell.", "known_error": "These weren't themselves checked against measurements. In 356 oxide cells both constants were a median 2% above those of a method in VASP, whose static constant erred by about 25% against measured oxides. That one was 1.6 to 1.8 times too high for five of nine films with much La or Zr, and only 0.4 to 0.6 of the four highest measured constants, those of Nb₂O₅, SrTa₂O₆, LaLuO₃ and a bismuth borate.", "electronic_dielectric_constant": 3.19, "static_dielectric_constant": 10.4, "mean_born_charges_e": {"Al": 2.84, "O": -1.99, "Si": 3.38, "Zr": 4.59}}, "run_times": ["r²SCAN+rVV10 relaxation, perturbation theory with a field and Allen–Feldman sums in our DFT code (101 atoms): 387 s on 16 vCPUs (AMD EPYC)."]}